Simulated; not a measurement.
{"formula": "Mg2Ag9Sn", "space_group": "P4/mmm", "property": "orbital make-up of the electronic states", "method": {"name": "r²SCAN, with Löwdin's projections of the states", "program": "our DFT code", "known_error": "In our tests on 61 crystals, our DFT code and VASP agreed within 0.05 eV on a centre and 1 point on a share nine times in ten, but another choice of orbitals often changes a share by 10 to 60% of itself, and typically moves a centre by 0.1 eV, or by 0.3 for an early metal's d and 0.7 for a metal's p."}, "notes": ["Our DFT code projects the states on free atoms' orbitals, made orthogonal by Löwdin's method, and our own script averages over energy, so counts and shares are approximate.", "A shell's centre is the mean energy of the middle 80% of its filled states, over all its element's atoms, and its marks are the means around their 10% and 90% points. Its count includes its share of the bonds, so a formally empty shell has one too.", "Energies are from the Fermi level, and states are counted down to −12 eV, or −17 for Sn 5s and Sn 5p. A shell may have gaps between its marks, so its centre is a mean and needn't be a level. Weight in a distant band can pull a mark far out, and the centre too.", "Densities of states are of both spins, and are converged to about 5%, except beside narrow peaks and in dips. Those at the Fermi level are averaged over about 0.1 eV, so beside a steep edge they take in its tail.", "These states are calculated without spin–orbit coupling, which would split Sn 5p.", "The remaining notes are on the crystal's structure and ground state.", "r²SCAN puts grey tin, the reference for Sn, about 0.1 eV per atom too far below white tin, the metal (against the real difference in Mehl et al., arXiv:2010.07168). So a metal's formation energy can be about 0.1 eV too high for each Sn atom, as our fit to measured intermetallics also finds, with a wide scatter. That changes its energy above the hull only where elemental Sn is a competing phase."], "caution": "Some of these results are doubtful; see the notes after them.", "values": {"filled_shells": {"Ag 4d": {"electrons_per_atom": 9.9, "centre_eV": -5.07, "lower_mark_eV": -6.2, "upper_mark_eV": -3.9}, "Sn 5s": {"electrons_per_atom": 1.7, "centre_eV": -7.39, "lower_mark_eV": -9.5, "upper_mark_eV": -2.0}, "Sn 5p": {"electrons_per_atom": 3.3, "centre_eV": -3.19, "lower_mark_eV": -6.4, "upper_mark_eV": -0.4}}, "states_at_the_fermi_level_per_eV_per_atom": 0.24, "mean_states_per_eV_per_atom_in_ranges_from_the_fermi_level": {"−1.5 to 0 eV": 0.3, "−0.3 to 0 eV": 0.27, "0 to 0.3 eV": 0.25, "0 to 1.5 eV": 0.26}, "shares_at_the_fermi_level_percent": {"Sn 5p": 21, "Ag 4d": 11, "Sn 5s": 2, "the rest": 66}, "states_at_the_fermi_level_per_eV_per_atom_of_its_element": {"Ag 4d": 0.035, "Sn 5s": 0.072, "Sn 5p": 0.62}}, "structure": {"cell": {"a": 4.185, "c": 12.266}, "sites": [["Mg", "2g", 0, 0, 0.3367], ["Ag", "1c", 0.5, 0.5, 0], ["Ag", "2e", 0, 0.5, 0.5], ["Ag", "2h", 0.5, 0.5, 0.3372], ["Ag", "4i", 0, 0.5, 0.1736], ["Sn", "1a", 0, 0, 0]], "relaxed_in": "r²SCAN", "starting_structure": "a calculated one from the Alexandria database"}, "ground_state": {"method": "r²SCAN", "program": "our DFT code", "energy_above_hull_meV_per_atom": 18, "magnetic_order": "none"}, "notes_on_the_results": {"notes": ["Within 1.5 eV of the Fermi level the density of states, per eV and atom and averaged over about 0.1 eV, is highest (0.33) at −0.50 eV. Within 1.5 eV of the Fermi level it is lowest (0.21) at the lower end of that range.", "The rest of the states lies in shells that aren't named, such as most elements' outer s, or in no orbital, as between the atoms. At the Fermi level it is so large that the named shells are a poor description. Most metals' empty p shells aren't projected on, so their neighbours' counts and shares take in part of that weight."]}, "run_times": {"this_property": ["Our DFT code, r²SCAN single point with density of states (12 atoms, 243 k-points, 1,536-point k-mesh for the density of states): 13 s on 16 vCPUs (AMD EPYC)."]}}